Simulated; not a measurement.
{"formula": "Ti2ON2", "space_group": "P1", "property": "Bader charges", "method": {"name": "r²SCAN, with Bader's analysis of the density", "program": "our DFT code", "known_error": "In our tests on over 100 crystals, our DFT code's and VASP's mean charges of an element differed by 0.01 e in the median, and by about 0.3 e at most, in perchlorates, where our DFT code's match a calculation with all the electrons."}, "notes": ["Sites are numbered by element in the order of the structure's list, and are given only where an element's atoms differ by 0.05 e or more.", "A Bader charge is not an oxidation state: in a salt it's usually smaller, and in an alloy it also counts how the atoms share the space.", "Our own script averages the atoms' charges, and gives any maximum of the density on a bond between two like atoms of a non-metal or metalloid to those atoms.", "The remaining notes are on the crystal's structure and ground state.", "The gap in r²SCAN is typically 20 to 30% too narrow, by our tests."], "structure": {"cell": {"a": 8.162, "b": 8.162, "c": 8.163, "alpha": 109.38, "beta": 109.54, "gamma": 109.39}, "sites": [["Ti", "1a", 0, 0, 0], ["Ti", "1a", 0.0048, 0.5053, 0.5223], ["Ti", "1a", 0.0459, 0.2612, 0.8153], ["Ti", "1a", 0.2109, 0.4653, 0.2631], ["Ti", "1a", 0.2533, 0.7122, 0.9797], ["Ti", "1a", 0.2744, 0.2334, 0.486], ["Ti", "1a", 0.3035, 0.0586, 0.7726], ["Ti", "1a", 0.4696, 0.7589, 0.7306], ["Ti", "1a", 0.5138, 0.0252, 0.533], ["Ti", "1a", 0.5182, 0.5325, 0.0354], ["Ti", "1a", 0.5636, 0.2737, 0.3098], ["Ti", "1a", 0.7197, 0.976, 0.2729], ["Ti", "1a", 0.7496, 0.2971, 0.0549], ["Ti", "1a", 0.7665, 0.8131, 0.5611], ["Ti", "1a", 0.8014, 0.5552, 0.7632], ["Ti", "1a", 0.9817, 0.777, 0.2363], ["O", "1a", 0.0209, 0.5646, 0.2904], ["O", "1a", 0.2355, 0.7911, 0.7516], ["O", "1a", 0.2787, 0.2888, 0.745], ["O", "1a", 0.2841, 0.2499, 0.2481], ["O", "1a", 0.4651, 0.9779, 0.2459], ["O", "1a", 0.4681, 0.7416, 0.4686], ["O", "1a", 0.7379, 0.5038, 0.9726], ["O", "1a", 0.9722, 0.0262, 0.2552], ["N", "1a", 0.0054, 0.4684, 0.7447], ["N", "1a", 0.052, 0.0045, 0.7851], ["N", "1a", 0.0622, 0.7906, 0.0337], ["N", "1a", 0.2354, 0.9663, 0.4796], ["N", "1a", 0.2496, 0.4776, 0.5295], ["N", "1a", 0.289, 0.5265, 0.0744], ["N", "1a", 0.4988, 0.2784, 0.0591], ["N", "1a", 0.5166, 0.7489, 0.9794], ["N", "1a", 0.5486, 0.2908, 0.5711], ["N", "1a", 0.5613, 0.0549, 0.7946], ["N", "1a", 0.736, 0.7817, 0.7929], ["N", "1a", 0.7498, 0.7421, 0.2931], ["N", "1a", 0.7765, 0.553, 0.5081], ["N", "1a", 0.7836, 0.0637, 0.558], ["N", "1a", 0.789, 0.2416, 0.2859], ["N", "1a", 0.9657, 0.2423, 0.0126]], "relaxed_in": "r²SCAN", "starting_structure": "a calculated one from the Materials Project"}, "values": {"mean_charges_e": {"Ti": 2.16, "O": -1.29, "N": -1.52}, "charges_of_unlike_sites_e": {"Ti1": 2.14, "Ti2": 2.16, "Ti3": 2.13, "Ti4": 2.2, "Ti5": 2.15, "Ti6": 2.19, "Ti7": 2.17, "Ti8": 2.17, "Ti9": 2.17, "Ti10": 2.16, "Ti11": 2.14, "Ti12": 2.17, "Ti13": 2.16, "Ti14": 2.14, "Ti15": 2.13, "Ti16": 2.19}, "mean_basin_volumes_Å3": {"Ti": 7.4, "O": 11.9, "N": 12.9}}, "ground_state": {"method": "r²SCAN", "program": "our DFT code", "energy_above_hull_meV_per_atom": 61, "magnetic_order": "none"}, "run_times": {"this_property": ["Our DFT code, r²SCAN single point with Bader charges (40 atoms, 96 k-points): 55 s on 16 vCPUs (AMD EPYC)."]}}